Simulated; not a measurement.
{"formula": "K3MnCr2S6", "space_group": "C2/m", "property": "relaxed structure and formation energy", "method": {"name": "r²SCAN", "program": "dft", "known_error": "On compounds other than oxides and halides in our tests, it missed measured formation enthalpies by 0.06 eV per atom and volumes by 1.6% on average. Its competing phases and elements may have used any of our builds. Put on one zero, their energies agreed within 0.13 meV per atom in nine of ten, but about one magnetic run in fifty ended in another state."}, "notes": ["A learned potential took the relaxation's first steps, and DFT finished it. No distortion of lower symmetry was looked for, except any that an order of spins or orbitals brings, so the crystal may be unstable against one.", "The hull is built from a list of measured and predicted phases of these elements, in the same method. Most of those were relaxed by a learned potential and then loosely by DFT, which in a few left the potential's cell as it was.", "In our tests the cohesive energies of 22 transition metals missed by 0.4 eV per atom on average, and a compound carries its elements' errors in proportion.", "A label such as K1 counts that element's sites, in the structure's order.", "Our list of phases has no other structure of this formula, so none was compared.", "r²SCAN can choose the wrong magnetic order, or give one to a crystal that really has none."], "caution": "Some of these results are doubtful; see the notes after them.", "values": {"formation_energy_eV_per_atom": -1.202, "energy_above_hull_meV_per_atom": 38, "cohesive_energy_eV_per_atom": 3.74, "band_gap_eV": 0.1, "gap_is_direct": false, "least_direct_gap_eV": 0.12, "density_g_per_cm3": 3.13, "volume_Å3_per_atom": 20.69, "magnetic_order": "ferromagnetic", "kind_of_order_is_decided_in_this_method": false, "net_moment_μB_per_formula_unit": 10.0, "dimensions_of_bonding": 3, "is_polar": false, "nearest_neighbours_Å": {"Mn–S": 2.4, "Cr–S": 2.44, "K–S": 3.08}, "neighbours": {"K1": "6 S (4 at 3.13 and 2 at 3.14 Å)", "K2": "6 S (4 at 3.08 and 2 at 3.13 Å)", "Mn": "6 S (2 at 2.40 and 4 at 2.55 Å) [MnS₆ octahedron, angles 83 to 97°]", "Cr": "6 S (2 at 2.44, 2 at 2.45 and 2 at 2.48 Å) [CrS₆ octahedron, angles 82 to 97°]", "S1": "1 Mn at 2.40 Å, 2 Cr at 2.48 Å and 3 K (2 at 3.13 and 1 at 3.14 Å)", "S2": "2 Cr at 2.44 and 2.45 Å, 1 Mn at 2.55 Å and 3 K (2 at 3.08 and 1 at 3.13 Å)"}, "shortest_distances_of_other_pairs_Å": {"K–K": 3.62, "Cr–Cr": 3.63, "Mn–Cr": 3.66}, "lowest_mixture_of_other_formulas": [{"formula": "KCrS2", "space_group": "R-3m", "share_of_atoms": 0.5, "formation_energy_eV_per_atom": -1.262, "structure_is_from": "the Materials Project"}, {"formula": "KMnCrS4", "space_group": "P2_1/m", "share_of_atoms": 0.292, "formation_energy_eV_per_atom": -1.124, "structure_is_from": "our own calculations"}, {"formula": "K2MnS2", "space_group": "Ibam", "share_of_atoms": 0.208, "formation_energy_eV_per_atom": -1.35, "structure_is_from": "the Materials Project"}], "energy_above_that_mixture_meV_per_atom": 38}, "structure": {"cell": {"a": 6.295, "b": 11.105, "c": 7.392, "beta": 106.09}, "sites": [["K", "2a", 0, 0, 0], ["K", "4g", 0, 0.337, 0], ["Mn", "2d", 0, 0.5, 0.5], ["Cr", "4h", 0, 0.1687, 0.5], ["S", "4i", 0.2274, 0, 0.6711], ["S", "8j", 0.2314, 0.3278, 0.6834]], "relaxed_in": "r²SCAN", "before_relaxation": {"source": "a calculated one from the Alexandria database", "space_group": "C2/m", "cell": {"a": 6.437, "b": 10.972, "c": 7.44, "beta": 107.29}, "sites": [["K", "2a", 0, 0, 0], ["K", "4g", 0, 0.3337, 0], ["Mn", "2d", 0, 0.5, 0.5], ["Cr", "4h", 0, 0.1656, 0.5], ["S", "4i", 0.2147, 0, 0.6839], ["S", "8j", 0.227, 0.3333, 0.6734]]}}, "notes_on_the_results": {"notes": ["Another state ties with parallel spins, which are shown by convention.", "Through its 6 S, Mn shares edges with 6 Cr. Through its 6 S, Cr shares edges with 3 Mn and 3 Cr. That count leaves out K.", "The formation energy is relative to bcc K, antiferromagnetic δ-Mn (lower in r²SCAN than its usual form), antiferromagnetic bcc Cr and orthorhombic S₈.", "The magnetic order is undecided, since the lowest states are too close to rank with confidence.", "The gap depends on the order: in r²SCAN and on the same k-points, another state, with opposed spins and no net moment, has a gap that is 0.14 eV wider.", "The band gap is indirect, from a point near k = (0.61, 0, −0.6) to the zone-boundary point k = (0, 1, 0). Both edges of the gap belong to the majority spin. The least direct gap within one spin lies at a point near k = (0.48, 0, −0.49). Here k is in the reciprocal axes of the conventional cell.", "Calculated moments can open a gap as narrow as this crystal's in one that is really a metal, as r²SCAN's do in TaSe₂, though a real gap may also be wider."]}, "run_times": {"relaxation_and_ground_state": ["The learned potential PET-OMat, first guess at the structure, which DFT may not use (12 atoms): 9 s on 4 vCPUs (AMD EPYC).", "r²SCAN single point, 6 runs (12 atoms, spin-polarised): from 14 s (45 k-points) to 22 s (4×4×4 k-mesh, light settings) on 4 vCPUs (Intel Xeon), summing to 1.7 min.", "r²SCAN single point, 16 runs (spin-polarised): from 7 s (24 atoms, 24 k-points, light settings) to 58 s (48 atoms, 48 k-points) on 16 vCPUs, summing to 5.2 min.", "r²SCAN relaxation, 2 runs (spin-polarised): 44 s (12 atoms, 180 k-points, 9 steps) and 49 s (48 atoms, 24 k-points, 6 steps) on 16 vCPUs (Intel Xeon).", "r²SCAN single point with band energies, 3 runs (12 atoms, 192 k-points, spin-polarised): from 25 s (bands at 17 k-points) to 42 s (bands at 159 k-points) on 16 vCPUs (Intel Xeon), summing to 98 s.", "Together these used 2.4 vCPU-hours."]}}